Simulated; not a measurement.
{"formula": "Sc3Zr3RuBi2", "space_group": "P-62m", "property": "magnetic moments under pressure", "method": {"name": "r²SCAN, from cells of slightly less and more volume with the shape and atoms relaxed, at 0 K", "program": "dft", "known_error": "In our tests of r²SCAN on three strongly magnetic metals, the net moment's fall with pressure was within 12% of the measured one in two of them, but three times too small in YFe₂, and in 29 crystals whose d ln m/d ln V was 1 or more, another meta-GGA found no magnetic order in half, and typically differed by a factor of two in the rest."}, "notes": ["The values leave out spin–orbit coupling."], "caution": "Some of these results are doubtful; see the notes after them.", "structure": {"cell": {"a": 7.946, "c": 3.808}, "sites": [["Sc", "3f", 0.3917, 0, 0], ["Zr", "3g", 0.7617, 0, 0.5], ["Ru", "1a", 0, 0, 0], ["Bi", "2d", "1/3", "2/3", 0.5]], "relaxed_in": "r²SCAN", "starting_structure": "a calculated one from the Open Quantum Materials Database"}, "values": {"log_moment_slope_with_log_volume": 2.93, "hydrostatic_bulk_modulus_GPa": 85.0}, "ground_state": {"method": "r²SCAN", "program": "dft", "energy_above_hull_meV_per_atom": 79, "magnetic_order": "ferromagnetic", "kind_of_order_is_decided_in_this_method": false}, "notes_on_the_results": {"notes": ["With 2% less and more volume (steps of 0.02 in ln V), and the shape and atoms relaxed, in the same magnetic order, the pressure changes by +1.77 and −1.63 GPa, which is a bulk modulus of 85.0 GPa. Each 1% of volume changes a by 0.25% and c by 0.50%.", "The integral of the spin density's size, which is 0.20 μB per atom, changes by −5.82% when squeezed and by +5.89% when stretched, so d ln m/d ln V is 2.93. The net moment changes by −0.100 and +0.100 μB per formula unit.", "A small strain leads to a lower energy, so the structure may be unstable, and these results are for it with its symmetry kept.", "The remaining notes are on the crystal's structure and ground state.", "The magnetic order is undecided, since the lowest states are too close to rank with confidence. DFT often gives a metal weak moments that the real one lacks, so this one's may not be real."]}, "run_times": {"this_property": ["r²SCAN relaxation in a fixed cell, 5 runs (9 atoms, 637 k-points, spin-polarised): from 21 s (2 steps) to 2.3 min (3 steps) on 16 vCPUs, summing to 7.3 min."]}}